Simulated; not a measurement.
{"step": "CH2CHCH* → CHCHCH* + H*", "face": "CoSi₂(111)", "about": "Part of a network of reactions for the thermal atomic layer deposition of CoSi2 on itself. The slab was cut from the crystal at rev-vdW-DF2's lattice (a = 5.349 Å), and is 10.7 Å thick, with its lowest 50% of atoms held and Si outermost. In rev-vdW-DF2 it had the lowest surface energy of 18 endings of 9 low-index faces that aren't polar, each in its smallest cell, at chemical potentials midway between those of the film's equilibria with its two neighbouring solids. In rev-vdW-DF2's tests of this slab with Cl, CO and an adatom, a finer k-mesh than the energies' moved an energy of adsorption by up to 0.02 eV (1.6%), a wider cell (where the site was the same) by 0.01 eV (1.2%), and more held layers by 0.09 eV (7.5%), where the percentages are of those energies' mean size.", "method": "Plane-wave PAW DFT in our DFT code. rev-vdW-DF2 made the structures and vibrations, from starts that learned potentials proposed, and r²SCAN+rVV10, optB88-vdW and RPBE are single points on those structures. optB88-vdW is close kin to rev-vdW-DF2, so their agreement shows little, and RPBE has no dispersion, so it binds large fragments too weakly. A star marks what is adsorbed. Each fragment is alone in its cell on a clean face, where a film that grows is crowded and rough. Energies are electronic, with no zero-point energy unless they say so. The slab is Co36Si72, with its lowest 54 atoms held, in a cell of 1.12 nm² by 27.5 Å, with a dipole correction. Its k-mesh is 2×2 shifted for structures and 3×3 shifted for energies, which are extrapolated from a Gaussian smearing of 0.2 eV. Each energy had a search for lower electronic states. rev-vdW-DF2's also tested for a magnet, and the other methods have spin only where it found one. Wavenumbers are with the slab held still, so by the reduced mass the stretch of a bond to one of its atoms is too low, by up to about half where that atom is much the lighter. Reactants and products are each at their lowest found, and apart, from runs that aren't among those timed here. Atoms count as bonded within 1.22 times the sum of their covalent radii plus 0.1 Å, and hollows of different stacking aren't told apart.", "search": "The learned potential PET-MAD began 18 scans and 40 guesses with the bonds half made, and refined the lowest, which it also tried at 24 other places. Another learned potential climbed from 32 copies of the lowest tops. DFT tried 3 of the lowest paths, and a lower one may exist. Moves between sites and conformers are taken to be faster than the step. One calculator jumped between all these structures, which is the likely cause of any warning on its trajectory's energy.", "known_errors": ["Against 15 barriers of small molecules on Ru, Rh, Ir and NiAl, derived from measurements (three are those of functionals that match molecular beams, one of them RPBE), the mean absolute error was 0.41 eV (46% of the mean size) in rev-vdW-DF2, 0.50 (55%) in r²SCAN+rVV10, 0.35 (39%) in optB88-vdW and 0.16 (18%) in RPBE. On average rev-vdW-DF2 put the 7 from the gas 0.56 eV (77%) too low, the 5 splittings on the surface 0.29 eV (31%) too low and the 3 recombinations 0.28 eV (22%) too high. In rev-vdW-DF2, 29 differences between them of over 0.2 eV (0.87 on average) were 58% off, and 86% had the right sign. So rev-vdW-DF2 missed our pass mark (0.2 eV and 25%, with differences under 50% off and 85% right in sign). RPBE met it. Trends between faces are barely tested. No measured case had a halogen, a precursor or a large ligand, or was on Mo or a silicide.", "A random 162 steps were searched again on PET-MAD alone, about three times as hard and from another seed. In rev-vdW-DF2 its top was over 0.1 eV lower (about 14% of a typical barrier) in 24, and that much higher in 11. Only 10 of the lower ones were converged saddles that lead to the products, and those were at most 0.5 eV lower.", "As a test of the program alone, VASP made r²SCAN+rVV10 single points on the same structures for 1099 steps of smaller fragments without spin. Its barriers differed from our DFT code's by a mean 0.004 eV (0.6% of their mean size), and by at most 0.03."], "outcome": "The top is a saddle that was converged on DFT's forces, with a negative curvature along its mode. DFT relaxations from its two sides gave the structures before and after it. Those could stop at 0.05 eV/Å, so either may be a shelf and no true minimum.", "top_above_the_reactants_eV": {"rev-vdW-DF2": 0.56, "r²SCAN+rVV10": 0.53, "optB88-vdW": 0.6, "RPBE": 0.56, "range": "0.07 eV, 12% of their mean size (0.07 eV without RPBE)"}, "reaction_energy_eV": {"rev-vdW-DF2": 0.1, "r²SCAN+rVV10": 0.05, "optB88-vdW": 0.13, "RPBE": 0.08, "range": "0.08 eV, of values near zero (0.08 eV without RPBE)", "signs": "agree"}, "rates": {"about": "By transition-state theory, at kT/h over the highest in free energy of the top and the two sides, with no tunnelling, diffusion or count of equivalent paths. Where two fragments meet, a constant is per site, and is to be multiplied by both coverages. The adsorbate's atoms vibrate harmonically on a rigid slab, with imaginary modes and those under 50 cm⁻¹ raised to that, which understates the entropy of what is loosely bound.", "°C": [200, 300, 400], "forward": {"rev-vdW-DF2_zero_point_change_to_the_top_eV": -0.17, "rev-vdW-DF2_prefactor_over_the_top_at_300_°C_per_s": "1.0e+13", "log10_rate_constant_per_s": {"rev-vdW-DF2": [8.8, 9.6, 10.1], "r²SCAN+rVV10": [9.0, 9.8, 10.3], "optB88-vdW": [8.3, 9.2, 9.8], "RPBE": [8.8, 9.6, 10.1], "range": [0.7, 0.6, 0.5], "range_without_RPBE": [0.7, 0.6, 0.5]}}, "backward": {"rev-vdW-DF2_zero_point_change_to_the_top_eV": -0.02, "rev-vdW-DF2_prefactor_over_the_top_at_300_°C_per_s": "7.7e+12", "log10_rate_constant_per_s": {"rev-vdW-DF2": [8.2, 9.0, 9.6], "r²SCAN+rVV10": [7.9, 8.8, 9.5], "optB88-vdW": [8.0, 8.9, 9.5], "RPBE": [8.0, 8.9, 9.5], "range": [0.3, 0.2, 0.1], "range_without_RPBE": [0.3, 0.2, 0.1]}}}, "in_rev-vdW-DF2": {"apart": {"CH2CHCH*": "C to 1 Co and 1 Si; C to 1 Co; C to 1 Si", "CHCHCH*": "C to 1 Co and 1 Si (×2)", "H*": "H to 1 Co and 1 Si"}, "along_the_path": {"before": {"eV_against_the_top_on_the_structures_mesh": -0.22, "parting_C5–H6_Å": 1.18, "bonded": "C to 1 Si; C to 1 Co and 1 Si; H to 1 Co"}, "top": {"eV_against_the_top_on_the_structures_mesh": 0.0, "parting_C5–H6_Å": 1.64, "bonded": "C to 1 Si; C to 1 Co and 1 Si; H to 1 Co"}, "after": {"eV_against_the_top_on_the_structures_mesh": -0.05, "parting_C5–H6_Å": 2.04, "bonded": "C to 1 Co and 1 Si (×2); H to 1 Co and 1 Si"}}, "at_the_top": {"bonds_to_the_slab_Å": {"C1–Si(s)": [1.87], "C5–Si(s)": [1.93], "C5–Co(s)": [2.1], "H6–Co(s)": [1.54]}, "own_bonds_Å": {"C1–H2": 1.09, "C1–C3": 1.39, "C3–H4": 1.1, "C3–C5": 1.44, "C5–H7": 1.1}, "bader_charge_e": -1.46, "bader_charges_e": {"C1": -0.76, "H2": 0.05, "C3": 0.0, "H4": 0.04, "C5": -0.72, "H6": -0.13, "H7": 0.05}, "work_function_eV": {"clean": 5.15, "with_it": 4.56}, "d_band_centre_of_the_bonded_atoms_when_clean_eV": -1.26, "largest_move_of_a_slab_atom_Å": 0.2, "wavenumbers_cm-1": "666i 128 216 288 361 470 534 547 691 744 874 917 1007 1101 1210 1276 1407 1743 2955 3005 3079", "structure_Å": "C1 0.00 0.00 1.52; H2 -0.16 0.87 2.16; C3 -0.25 -1.26 2.04; H4 -0.65 -1.34 3.06; C5 0.07 -2.50 1.38; H6 1.64 -2.44 0.92; H7 0.35 -3.31 2.08; Si(s) 1.07 -0.05 -0.01; Co(s) 1.01 -2.29 -0.49; Si(s) -1.02 -3.38 0.05"}}, "run_times": ["a search for a fragment's poses with the learned potential PET-MAD (115 atoms): 1,091 s on 16 vCPUs (AMD EPYC).", "a search for a step's saddles with the learned potential PET-MAD (115 atoms): 819 s on 16 vCPUs (AMD EPYC).", "rev-vdW-DF2 search for a saddle and its ends in our DFT code, with the learned potential PET-MAD choosing the steps, 2 runs (115 atoms): 434 to 809 s each on 16 vCPUs (AMD EPYC).", "rev-vdW-DF2 relaxation of a slab in our DFT code (108 atoms): 32 s on 16 vCPUs (AMD EPYC).", "rev-vdW-DF2 single point on a slab in our DFT code, with a search for lower electronic states, 3 runs (108 to 115 atoms): 19 to 445 s each on 16 vCPUs (AMD EPYC).", "r²SCAN+rVV10 single point on a slab in our DFT code, with a search for lower electronic states, 2 runs (108 to 115 atoms): 115 to 242 s each on 16 vCPUs (AMD EPYC).", "optB88-vdW single point on a slab in our DFT code, with a search for lower electronic states, 2 runs (108 to 115 atoms): 45 to 86 s each on 16 vCPUs (AMD EPYC).", "RPBE single point on a slab in our DFT code, with a search for lower electronic states, 2 runs (108 to 115 atoms): 34 to 60 s each on 16 vCPUs (AMD EPYC).", "searches for saddles and their ends with a learned potential, and not DFT (115 atoms): 24 s on one shared H100.", "rev-vdW-DF2 force constants of an adsorbate by finite differences in our DFT code, 2 runs (115 atoms): 453 to 560 s each on 16 vCPUs (AMD EPYC)."]}